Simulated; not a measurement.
{"formula": "Sc2Se3", "space_group": "R-3c", "property": "relaxed structure and formation energy", "method": {"name": "r²SCAN", "program": "dft", "known_error": "On compounds other than oxides and halides in our tests, it missed measured formation enthalpies by 0.06 eV per atom and volumes by 1.6% on average. Its competing phases and elements may have used any of our builds. Put on one zero, their energies agreed within 0.13 meV per atom in nine of ten, but about one magnetic run in fifty ended in another state."}, "notes": ["A learned potential took the relaxation's first steps, and DFT finished it. No distortion of lower symmetry was looked for, except any that an order of spins or orbitals brings, so the crystal may be unstable against one.", "The hull is built from a list of measured and predicted phases of these elements, in the same method. Most of those were relaxed by a learned potential and then loosely by DFT, which in a few left the potential's cell as it was.", "In our tests the cohesive energies of 22 transition metals missed by 0.4 eV per atom on average, and a compound carries its elements' errors in proportion.", "The formation energy is relative to hcp Sc (ferromagnetic in r²SCAN, unlike the real metal; the moments lower that metal by about 40 meV per Sc atom) and trigonal Se.", "The gap in r²SCAN is typically 20 to 30% too narrow, by our tests."], "structure": {"cell": {"a": 6.745, "c": 18.49}, "sites": [["Sc", "12c", 0, 0, 0.1561], ["Se", "18e", 0.3129, 0, 0.25]], "relaxed_in": "r²SCAN", "before_relaxation": {"source": "a calculated one from the Alexandria database", "space_group": "R-3c", "cell": {"a": 6.768, "c": 18.581}, "sites": [["Sc", "12c", 0, 0, 0.1567], ["Se", "18e", 0.3139, 0, 0.25]]}}, "values": {"formation_energy_eV_per_atom": -1.924, "energy_above_hull_meV_per_atom": 46, "cohesive_energy_eV_per_atom": 5.05, "band_gap_eV": 1.45, "gap_is_direct": false, "least_direct_gap_eV": 1.54, "density_g_per_cm3": 4.47, "volume_Å3_per_atom": 24.28, "magnetic_order": "none", "dimensions_of_bonding": 3, "is_polar": false, "nearest_neighbours_Å": {"Sc–Se": 2.68}, "neighbours": {"Sc": "6 Se (3 at 2.68 and 3 at 2.73 Å) [ScSe₆ octahedron, angles 84 to 97°]", "Se": "4 Sc (2 at 2.68 and 2 at 2.73 Å)"}, "shortest_distances_of_other_pairs_Å": {"Sc–Sc": 3.47}, "lowest_mixture_of_other_formulas": [{"formula": "Sc5Se8", "space_group": "C2/m", "share_of_atoms": 0.65, "formation_energy_eV_per_atom": -1.818, "structure_is_from": "Alexandria"}, {"formula": "Sc3Se4", "space_group": "C2/m", "share_of_atoms": 0.35, "formation_energy_eV_per_atom": -1.966, "structure_is_by_analogy": true}], "energy_above_that_mixture_meV_per_atom": -54}, "measured": ["Measured on Sc2Se3 (Fddd): band gap 2.13 eV.", "Measured on Sc2Se3 (Fddd): cohesive energy 4.91 eV per atom (heats of formation).", "Measured on Sc2Se3 (Sc2S3 type, orthorhombic, Fddd): density 4.55 g/cm³ (298 K)."], "notes_on_the_results": {"notes": ["Through its 6 Se, Sc shares a face with 1 Sc, edges with 3 Sc, and corners with 9 Sc (Sc–Se–Sc 124 to 133°).", "The crystal lies 46 meV per atom above another structure of this formula, one from the Materials Project in space group Fddd. That structure has a formation energy of −1.970 eV per atom and 24.3 Å³ per atom, and is listed with 20 atoms in its primitive cell. On its own mesh of k-points, that structure's gap is 1.0 eV in r²SCAN (a full calculation, which looks between those k-points, may find it up to 1 eV narrower, or closed). The Materials Project or the COD lists a sample in that space group.", "No moments survive from a start with parallel spins.", "The band gap is indirect, from Γ to a point near k = (0.3, 0.3, 0). The least direct gap lies at Γ. Here k is in the reciprocal axes of the conventional cell."]}, "run_times": {"relaxation_and_ground_state": ["The learned potential PET-MAD, first guess at the structure, which DFT may not use (10 atoms): 10 s on 4 vCPUs (AMD EPYC).", "r²SCAN single point, 2 runs (10 atoms): 14 s (196 k-points) and 15 s (50 k-points, spin-polarised) on 4 vCPUs (Intel Xeon).", "r²SCAN relaxation (10 atoms, 50 k-points, 4 steps): 18 s on 4 vCPUs (Intel Xeon).", "r²SCAN single point with band energies, 2 runs (10 atoms, 50 k-points): 13 s (bands at 11 k-points) and 20 s (bands at 33 k-points) on 4 vCPUs (Intel Xeon).", "Together these used 6.0 vCPU-minutes."]}}